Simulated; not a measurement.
{"formula": "C10H10CdCl2N2S2", "space_group": "C2/c", "property": "refractive index and optical absorption", "method": {"name": "r²SCAN+rVV10 by independent particles, moved to HSE06's gap, without excitons, local fields, phonons or spin–orbit coupling", "program": "dft", "known_error": "In our tests on three crystals of molecules or rare-gas atoms the refractive index was 6 to 9% too high, partly because their relaxed cells are denser than the measured ones."}, "notes": ["Local fields, which are strong in a molecule or a molecular ion, would lower the index most along its bonds, and can halve the birefringence.", "The onsets rest on HSE06's gap, which is too narrow in such crystals, and leave out excitons, which lower a real edge and so take back much of that error, or reverse it. In our two tests, that gap lay 0.3 and 0.4 eV above the measured edge of absorption.", "Coordinates of k are in the reciprocal axes of the conventional cell.", "The remaining notes are on the crystal's structure and ground state.", "In a crystal of molecules, the gap in r²SCAN+rVV10 was typically 35 to 45% narrower than by G₀W₀ in our tests."], "structure": {"cell": {"a": 9.288, "b": 11.365, "c": 13.344, "beta": 107.6}, "sites": [["N", "8f", 0.0142, 0.0588, 0.3805], ["H", "8f", 0.0151, 0.1497, 0.3823], ["H", "8f", 0.0141, 0.2744, 0.8821], ["H", "8f", 0.2239, 0.1672, 0.6924], ["H", "8f", 0.2448, 0.058, 0.4523], ["H", "8f", 0.2581, 0.163, 0.9511], ["Cd", "4e", 0, 0.4574, 0.25], ["C", "8f", 0.0148, 0.179, 0.8814], ["C", "8f", 0.1195, 0.1193, 0.6602], ["C", "8f", 0.121, 0.004, 0.1622], ["C", "8f", 0.1467, 0.0024, 0.4209], ["C", "8f", 0.1509, 0.1183, 0.9216], ["S", "8f", 0.2255, 0.4066, 0.7851], ["Cl", "8f", 0.0359, 0.3338, 0.4094]], "relaxed_in": "r²SCAN+rVV10", "starting_structure": "a measured one from the Crystallography Open Database"}, "values": {"refractive_index_at_long_wavelengths": 1.89, "electronic_permittivity": 3.57, "refractive_index_at_589_nm": 1.97, "refractive_index_at_589_nm_by_polarisation": {"at 8° from c": 1.69, "along b": 2.01, "nearly perpendicular to the bc plane": 2.18}, "birefringence_at_long_wavelengths": 0.395, "birefringence_at_589_nm": 0.484, "abbe_number": 13, "onset_of_direct_absorption_at_1_per_μm_eV": 3.37, "onset_above_band_gap_eV": 0.06, "onset_of_direct_absorption_at_10_per_μm_eV": 3.38, "direct_absorption_at_589_nm_per_μm": 0, "efficiency_of_an_ideal_solar_cell_0.5_μm_thick_by_direct_absorption_percent": 1.9}, "ground_state": {"method": "r²SCAN+rVV10", "program": "dft", "energy_above_hull_meV_per_atom": 203, "magnetic_order": "none"}, "notes_on_the_results": {"notes": ["Every transition is moved up by 0.71 eV, which makes the least direct gap 3.37 eV, as in HSE06. The band gap in HSE06 is 3.30 eV, and without phonons nothing is absorbed between the two.", "The transition across r²SCAN+rVV10's least direct gap, at a point near k = (0.64, 0.06, −0.03), is weak: its Kane energy 2|p|²/m is 0.61 eV, as a mean over polarisations. The first transition at that point whose mean Kane energy is 1 eV or more lies 0.56 eV higher. But absorption is strong just above that gap, so the transition across the least direct gap doesn't describe the edge.", "Some polarisation reaches 1 per μm at 3.37 eV, and at 3.78 eV all of them do, a spread of 0.41 eV. The first polarisation lies perpendicular to the bc plane and the last at 11° from c, 77° apart.", "Up to 10 eV, the mean ε₂, smoothed by 0.1 eV, has peaks of 1.9 at 3.5 eV, 3.9 at 4.6 eV and 3.8 at 6.3 eV."]}, "run_times": {"this_property": ["HSE06 single point with band energies (54 atoms, 18 k-points, bands at 6 k-points): 57 s on 32 vCPUs (Intel Xeon).", "r²SCAN+rVV10 single point with independent-particle optics (54 atoms, 30 k-points, 255 bands, k·p interpolation between the k-points): 42 s on 16 vCPUs (AMD EPYC).", "r²SCAN+rVV10 single point with independent-particle optics (54 atoms, 30 k-points, 1 k-point for the optics, 81 empty bands): 29 s on 16 vCPUs (AMD EPYC).", "Together these used 49 vCPU-minutes."]}}